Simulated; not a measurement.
{"material": "amorphous Lu₀.₈Nb₀.₂O₁.₇ on Ge", "family": "amorphous insulators on silicon, germanium and other cubic channels", "design": {"channel": "Ge", "host": "Lu", "guest": "Nb", "share": 0.2, "nitrogen": 0}, "what": "one periodic stack of amorphous Lu₀.₈Nb₀.₂O₁.₇ and Ge(001), with two interfaces", "formula": "Lu35Nb9Ge88O91", "method": "A stack is periodic, with two abrupt interfaces on Ge(001), and has no native oxide, interlayer, hydrogen or fixed charge. The insulator has just enough extra anions to take the electrons of the faces' cut bonds. The insulator was melted and quenched between the faces by the learned potential PET-MAD, with every mass set to 25 u, under restraints that keep the channel whole, its back bonds free of anions, the anions apart and the film unpolarised. Then r²SCAN relaxed it for up to about eight steps at one k-point, with the channel's inner planes held, and lined up the two sides by the potentials at their atoms. The insulator's edges are medians over 6 cells of the glass alone, which PET-MAD quenched and r²SCAN relaxed. They are from PBE0 with 1/ε∞ of exact exchange, in one snapshot of PET-MAD's zero-point and 300 K vibrations. The channel's edges are HSE06's at r²SCAN's lattice, with the valence edge raised as spin–orbit coupling raises r²SCAN's. The code is our DFT code, but for the channel's lattice and spin–orbit shift and the glass's ε∞, which are VASP's.", "check_against_measurements": {"summary": "This method failed its check, against internal photoemission from one group on 12 channels and photoemission from seven groups on silicon. Between channels, a change in the insulator's conduction edge over the channel's valence edge was 0.68 eV off (root mean square), where 0.5 was allowed and predicting no change gives 0.70. A change of insulator was 0.69 eV off for electrons, against 0.64, and 0.87 for holes, against 0.92. Without silica, both were about twice as far off as predicting no change. Against internal photoemission, the conduction edges of insulators other than silica lay 0.5 eV too low on silicon, on average, and 0.5 eV too high on germanium. Barriers for holes were 0.7 eV too high on average, and Al₂O₃'s and HfO₂'s on silicon 0.9 to 2.3 eV too high. Nine of the alloy channels weren't compared, SiGe among them. The channel's gap, which the barrier for electrons subtracts, is unchecked, as are the density, the permittivity and the bonds.", "properties": {}}, "caveats": ["The potential feels no long-range field, and it sets where the ions near the interface end up, and so the interface's dipole. Melting eight pairs again in r²SCAN moved their mean barriers by up to 0.7 eV, and the standard errors leave that out.", "A stack has a gap if r²SCAN gives it over 0.3 eV at its one k-point. The others are averaged in, and the mean is unsound if they are the majority.", "By our own rule, a cell is partly crystallised if its cations' strongest Bragg peak is over half a perfect crystal's. Glassy ones have 0.15 to 0.4 of it, and some lie between.", "The hybrid's gaps of these glasses can miss those of real films by about 2 eV either way. Silica's is 9.9 eV against a measured 8.9 (Afanas'ev and Stesmans, 2000)."], "this_stack": {"electron_barrier_ev": 2.182, "hole_barrier_ev": 2.646, "r2scan_gap_at_one_k_point_ev": 0.941}, "mean_of_all_stacks": {"electron_barrier_ev": 2.109, "hole_barrier_ev": 2.72, "percent_with_a_gap": 80.0}, "partly_crystallised": false, "strongest_bragg_peak_of_the_cations": 0.22, "mean_atom_of_the_channel_faces": {"bonds_to_insulator_anions": 2.0, "bonds_to_insulator_cations": 0.0, "bonds_along_the_face": 0.0, "share_with_under_four_bonds": 0.0}, "largest_force_left_ev_angstrom": 0.078, "quench_ps": 14.1, "structure_from_learned_potential": {"lattice_angstrom": [[11.361, 0.0, 0.0], [0.0, 11.361, 0.0], [0.0, 0.0, 30.673]], "sites_fractional": [["Ge", 0.0415, 0.9949, 0.463], ["Ge", 0.2225, 0.2363, 0.4732], ["Ge", 0.0022, 0.5483, 0.465], ["Ge", 0.2464, 0.7441, 0.451], ["Ge", 0.5072, 0.0305, 0.4623], ["Ge", 0.7307, 0.2291, 0.4666], ["Ge", 0.5314, 0.5104, 0.4616], ["Ge", 0.7181, 0.7468, 0.463], ["Ge", 0.1099, 0.3779, 0.4255], ["Ge", 0.3705, 0.1495, 0.4193], ["Ge", 0.1341, 0.8786, 0.4069], ["Ge", 0.3874, 0.6169, 0.4156], ["Ge", 0.6331, 0.3685, 0.4156], ["Ge", 0.8828, 0.1181, 0.4245], ["Ge", 0.6113, 0.8831, 0.4162], ["Ge", 0.8659, 0.6444, 0.4155], ["Ge", 0.9972, 0.2493, 0.3745], ["Ge", 0.2615, 0.0123, 0.3695], ["Ge", 0.9993, 0.7528, 0.3679], ["Ge", 0.247, 0.4936, 0.3741], ["Ge", 0.5018, 0.2551, 0.3699], ["Ge", 0.7537, 0.0006, 0.3735], ["Ge", 0.499, 0.7503, 0.3695], ["Ge", 0.7539, 0.5018, 0.3711], ["Ge", 0.125, 0.125, 0.3241], ["Ge", 0.375, 0.375, 0.3241], ["Ge", 0.125, 0.625, 0.3241], ["Ge", 0.375, 0.875, 0.3241], ["Ge", 0.625, 0.125, 0.3241], ["Ge", 0.875, 0.375, 0.3241], ["Ge", 0.625, 0.625, 0.3241], ["Ge", 0.875, 0.875, 0.3241], ["Ge", 0.0, 0.0, 0.2778], ["Ge", 0.25, 0.25, 0.2778], ["Ge", 0.0, 0.5, 0.2778], ["Ge", 0.25, 0.75, 0.2778], ["Ge", 0.5, 0.0, 0.2778], ["Ge", 0.75, 0.25, 0.2778], ["Ge", 0.5, 0.5, 0.2778], ["Ge", 0.75, 0.75, 0.2778], ["Ge", 0.125, 0.375, 0.2315], ["Ge", 0.375, 0.125, 0.2315], ["Ge", 0.125, 0.875, 0.2315], ["Ge", 0.375, 0.625, 0.2315], ["Ge", 0.625, 0.375, 0.2315], ["Ge", 0.875, 0.125, 0.2315], ["Ge", 0.625, 0.875, 0.2315], ["Ge", 0.875, 0.625, 0.2315], ["Ge", 0.0, 0.25, 0.1852], ["Ge", 0.25, 0.0, 0.1852], ["Ge", 0.0, 0.75, 0.1852], ["Ge", 0.25, 0.5, 0.1852], ["Ge", 0.5, 0.25, 0.1852], ["Ge", 0.75, 0.0, 0.1852], ["Ge", 0.5, 0.75, 0.1852], ["Ge", 0.75, 0.5, 0.1852], ["Ge", 0.125, 0.125, 0.1389], ["Ge", 0.375, 0.375, 0.1389], ["Ge", 0.125, 0.625, 0.1389], ["Ge", 0.375, 0.875, 0.1389], ["Ge", 0.625, 0.125, 0.1389], ["Ge", 0.875, 0.375, 0.1389], ["Ge", 0.625, 0.625, 0.1389], ["Ge", 0.875, 0.875, 0.1389], ["Ge", 0.004, 0.9982, 0.0901], ["Ge", 0.2394, 0.2576, 0.0943], ["Ge", 0.9982, 0.4975, 0.0905], ["Ge", 0.2496, 0.75, 0.0885], ["Ge", 0.4992, 0.9983, 0.0922], ["Ge", 0.7552, 0.2487, 0.0886], ["Ge", 0.5039, 0.5004, 0.0922], ["Ge", 0.7456, 0.7525, 0.0898], ["Ge", 0.1204, 0.3743, 0.0421], ["Ge", 0.3659, 0.1291, 0.0546], ["Ge", 0.1235, 0.8745, 0.0393], ["Ge", 0.3785, 0.619, 0.044], ["Ge", 0.6298, 0.3807, 0.0438], ["Ge", 0.889, 0.1269, 0.0402], ["Ge", 0.6221, 0.8835, 0.0409], ["Ge", 0.8728, 0.6212, 0.0448], ["Ge", 0.0255, 0.2365, 0.9856], ["Ge", 0.2386, 0.031, 0.001], ["Ge", 0.9785, 0.7534, 0.9959], ["Ge", 0.2755, 0.469, 0.9994], ["Ge", 0.4818, 0.2586, 0.0099], ["Ge", 0.7818, 0.9799, 0.9963], ["Ge", 0.511, 0.7356, 0.9959], ["Ge", 0.7364, 0.5179, 0.9921], ["O", 0.1799, 0.7879, 0.9013], ["Lu", 0.1784, 0.5788, 0.7238], ["O", 0.3677, 0.3062, 0.7036], ["O", 0.2644, 0.8071, 0.5025], ["O", 0.7596, 0.7297, 0.6268], ["O", 0.756, 0.0943, 0.6815], ["Lu", 0.0467, 0.0888, 0.786], ["Lu", 0.6345, 0.9711, 0.5496], ["O", 0.4251, 0.7699, 0.6469], ["O", 0.6298, 0.6344, 0.9794], ["O", 0.4907, 0.1056, 0.6942], ["O", 0.8894, 0.3399, 0.6928], ["O", 0.3231, 0.3625, 0.611], ["O", 0.7458, 0.8065, 0.5152], ["Lu", 0.3427, 0.8662, 0.9078], ["O", 0.0845, 0.0298, 0.7195], ["Lu", 0.2753, 0.6784, 0.6245], ["Nb", 0.3322, 0.6658, 0.8118], ["O", 0.9544, 0.5377, 0.878], ["O", 0.0082, 0.0636, 0.8599], ["O", 0.2648, 0.043, 0.8804], ["Lu", 0.6308, 0.1256, 0.8386], ["Lu", 0.3426, 0.4577, 0.5543], ["O", 0.172, 0.681, 0.8263], ["O", 0.3423, 0.986, 0.9618], ["O", 0.9713, 0.9082, 0.7835], ["O", 0.8441, 0.4133, 0.8149], ["O", 0.1912, 0.1606, 0.6646], ["O", 0.2089, 0.8362, 0.5865], ["O", 0.5988, 0.8828, 0.689], ["O", 0.9661, 0.9668, 0.644], ["O", 0.531, 0.2421, 0.8753], ["O", 0.9197, 0.8795, 0.8961], ["O", 0.6504, 0.194, 0.7736], ["Lu", 0.423, 0.1297, 0.9182], ["O", 0.1636, 0.4554, 0.8525], ["Lu", 0.7565, 0.9169, 0.6466], ["O", 0.9078, 0.1708, 0.7537], ["O", 0.7563, 0.4992, 0.9335], ["O", 0.5263, 0.9989, 0.7914], ["Lu", 0.5844, 0.846, 0.8296], ["O", 0.7617, 0.3131, 0.512], ["Lu", 0.9691, 0.9495, 0.5734], ["O", 0.9547, 0.5943, 0.5173], ["Nb", 0.4428, 0.3845, 0.8753], ["O", 0.5175, 0.6886, 0.7837], ["O", 0.7942, 0.9786, 0.5801], ["O", 0.0413, 0.3021, 0.6183], ["Lu", 0.6358, 0.0178, 0.7357], ["O", 0.5983, 0.4611, 0.8576], ["O", 0.574, 0.8412, 0.5933], ["O", 0.4546, 0.9827, 0.5135], ["O", 0.4391, 0.578, 0.5993], ["O", 0.7857, 0.0476, 0.9438], ["Lu", 0.7064, 0.3974, 0.569], ["O", 0.6522, 0.5833, 0.5729], ["O", 0.5992, 0.0724, 0.6119], ["Lu", 0.8469, 0.3768, 0.8855], ["Lu", 0.2701, 0.9707, 0.5429], ["Lu", 0.7908, 0.3215, 0.7563], ["O", 0.8576, 0.8253, 0.7039], ["O", 0.5395, 0.1753, 0.9681], ["Lu", 0.1456, 0.8578, 0.7398], ["O", 0.0967, 0.4392, 0.7646], ["O", 0.6284, 0.4347, 0.7591], ["Lu", 0.1688, 0.9658, 0.6426], ["Lu", 0.9672, 0.7249, 0.6602], ["O", 0.9312, 0.7307, 0.8316], ["Lu", 0.6568, 0.5655, 0.8034], ["Lu", 0.9506, 0.1343, 0.6873], ["Nb", 0.5766, 0.6784, 0.6168], ["O", 0.3133, 0.1353, 0.7636], ["O", 0.3549, 0.3363, 0.9894], ["Lu", 0.2097, 0.2198, 0.598], ["O", 0.1639, 0.0873, 0.4842], ["Nb", 0.3225, 0.1375, 0.7043], ["O", 0.0341, 0.5405, 0.6641], ["Lu", 0.1128, 0.7158, 0.5381], ["Lu", 0.4606, 0.7073, 0.7128], ["Lu", 0.3494, 0.0119, 0.8184], ["Nb", 0.2142, 0.3814, 0.8049], ["Lu", 0.573, 0.5947, 0.9104], ["O", 0.6372, 0.1059, 0.4866], ["O", 0.4838, 0.4452, 0.5091], ["O", 0.4673, 0.7475, 0.9397], ["O", 0.2543, 0.2858, 0.5265], ["Nb", 0.852, 0.0315, 0.8872], ["O", 0.3122, 0.2808, 0.8954], ["O", 0.4955, 0.997, 0.876], ["O", 0.9932, 0.6764, 0.9464], ["O", 0.6419, 0.6144, 0.4772], ["Nb", 0.6528, 0.2136, 0.643], ["O", 0.212, 0.5846, 0.5667], ["Lu", 0.4653, 0.9563, 0.6434], ["O", 0.3857, 0.8197, 0.8377], ["O", 0.1417, 0.1302, 0.9673], ["O", 0.3027, 0.5245, 0.7753], ["O", 0.1172, 0.061, 0.5771], ["O", 0.7955, 0.1917, 0.8685], ["O", 0.136, 0.6373, 0.4693], ["O", 0.0321, 0.6958, 0.7432], ["O", 0.854, 0.8448, 0.982], ["O", 0.4677, 0.4505, 0.9285], ["O", 0.733, 0.97, 0.8526], ["O", 0.677, 0.7, 0.8653], ["Nb", 0.9444, 0.4116, 0.6416], ["O", 0.3328, 0.0476, 0.6033], ["O", 0.7882, 0.2745, 0.6169], ["Lu", 0.8559, 0.6998, 0.8949], ["O", 0.296, 0.738, 0.7493], ["Lu", 0.449, 0.429, 0.6553], ["O", 0.9761, 0.758, 0.5879], ["O", 0.3919, 0.5705, 0.8577], ["O", 0.2227, 0.5234, 0.9511], ["O", 0.8581, 0.4942, 0.5984], ["O", 0.146, 0.777, 0.6701], ["Lu", 0.1331, 0.6036, 0.9025], ["Lu", 0.8207, 0.6704, 0.5626], ["Lu", 0.9743, 0.5561, 0.8068], ["O", 0.3832, 0.3408, 0.8106], ["O", 0.3289, 0.5708, 0.6819], ["O", 0.0224, 0.8995, 0.5077], ["O", 0.7184, 0.8615, 0.7751], ["O", 0.5741, 0.5982, 0.6708], ["O", 0.31, 0.9647, 0.6913], ["O", 0.5661, 0.3236, 0.6056], ["Lu", 0.0701, 0.8597, 0.8496], ["O", 0.6055, 0.3104, 0.689], ["O", 0.1459, 0.2309, 0.8191], ["Nb", 0.8636, 0.7893, 0.7647], ["Lu", 0.1456, 0.1862, 0.8902], ["Lu", 0.5041, 0.3059, 0.7542], ["O", 0.99, 0.277, 0.9298], ["O", 0.8171, 0.6262, 0.7709], ["O", 0.1851, 0.9437, 0.8006]]}, "structure_after_r2scan": {"lattice_angstrom": [[11.361, 0.0, 0.0], [0.0, 11.361, 0.0], [0.0, 0.0, 30.673]], "sites_fractional": [["Ge", 0.0434, 0.9929, 0.4626], ["Ge", 0.2227, 0.2336, 0.4722], ["Ge", 0.0029, 0.5468, 0.4637], ["Ge", 0.2476, 0.74, 0.451], ["Ge", 0.5053, 0.0265, 0.4626], ["Ge", 0.7302, 0.2238, 0.4671], ["Ge", 0.5366, 0.5044, 0.4641], ["Ge", 0.7174, 0.7445, 0.4633], ["Ge", 0.1086, 0.3747, 0.4252], ["Ge", 0.3714, 0.1472, 0.4197], ["Ge", 0.1358, 0.8754, 0.4071], ["Ge", 0.3897, 0.6123, 0.4176], ["Ge", 0.6336, 0.3647, 0.4161], ["Ge", 0.8832, 0.1159, 0.4249], ["Ge", 0.6095, 0.88, 0.4167], ["Ge", 0.8663, 0.6438, 0.4156], ["Ge", 0.9959, 0.2473, 0.3736], ["Ge", 0.2611, 0.0115, 0.3692], ["Ge", 0.999, 0.7519, 0.3676], ["Ge", 0.247, 0.493, 0.3742], ["Ge", 0.5012, 0.254, 0.3695], ["Ge", 0.7524, 0.999, 0.3734], ["Ge", 0.4974, 0.7473, 0.3696], ["Ge", 0.753, 0.5009, 0.3709], ["Ge", 0.125, 0.125, 0.3241], ["Ge", 0.375, 0.375, 0.3241], ["Ge", 0.125, 0.625, 0.3241], ["Ge", 0.375, 0.875, 0.3241], ["Ge", 0.625, 0.125, 0.3241], ["Ge", 0.875, 0.375, 0.3241], ["Ge", 0.625, 0.625, 0.3241], ["Ge", 0.875, 0.875, 0.3241], ["Ge", 0.0, 0.0, 0.2778], ["Ge", 0.25, 0.25, 0.2778], ["Ge", 0.0, 0.5, 0.2778], ["Ge", 0.25, 0.75, 0.2778], ["Ge", 0.5, 0.0, 0.2778], ["Ge", 0.75, 0.25, 0.2778], ["Ge", 0.5, 0.5, 0.2778], ["Ge", 0.75, 0.75, 0.2778], ["Ge", 0.125, 0.375, 0.2315], ["Ge", 0.375, 0.125, 0.2315], ["Ge", 0.125, 0.875, 0.2315], ["Ge", 0.375, 0.625, 0.2315], ["Ge", 0.625, 0.375, 0.2315], ["Ge", 0.875, 0.125, 0.2315], ["Ge", 0.625, 0.875, 0.2315], ["Ge", 0.875, 0.625, 0.2315], ["Ge", 0.0, 0.25, 0.1852], ["Ge", 0.25, 0.0, 0.1852], ["Ge", 0.0, 0.75, 0.1852], ["Ge", 0.25, 0.5, 0.1852], ["Ge", 0.5, 0.25, 0.1852], ["Ge", 0.75, 0.0, 0.1852], ["Ge", 0.5, 0.75, 0.1852], ["Ge", 0.75, 0.5, 0.1852], ["Ge", 0.125, 0.125, 0.1389], ["Ge", 0.375, 0.375, 0.1389], ["Ge", 0.125, 0.625, 0.1389], ["Ge", 0.375, 0.875, 0.1389], ["Ge", 0.625, 0.125, 0.1389], ["Ge", 0.875, 0.375, 0.1389], ["Ge", 0.625, 0.625, 0.1389], ["Ge", 0.875, 0.875, 0.1389], ["Ge", 0.0052, 0.9963, 0.0911], ["Ge", 0.2408, 0.2566, 0.0951], ["Ge", 0.9981, 0.4967, 0.0916], ["Ge", 0.2488, 0.7489, 0.0902], ["Ge", 0.5002, 0.9984, 0.0936], ["Ge", 0.7556, 0.2492, 0.0898], ["Ge", 0.5039, 0.5008, 0.0928], ["Ge", 0.7445, 0.7534, 0.0905], ["Ge", 0.1219, 0.3738, 0.0436], ["Ge", 0.3708, 0.1304, 0.056], ["Ge", 0.1258, 0.8717, 0.0403], ["Ge", 0.3749, 0.6193, 0.0458], ["Ge", 0.6307, 0.3806, 0.0449], ["Ge", 0.8902, 0.126, 0.0428], ["Ge", 0.6199, 0.8845, 0.0414], ["Ge", 0.8735, 0.6228, 0.0468], ["Ge", 0.035, 0.2263, 0.9906], ["Ge", 0.2487, 0.0245, 0.0047], ["Ge", 0.9761, 0.7532, 0.9973], ["Ge", 0.2727, 0.4721, 0.0007], ["Ge", 0.4815, 0.2622, 0.0109], ["Ge", 0.7822, 0.9814, 0.9999], ["Ge", 0.5063, 0.7364, 0.9992], ["Ge", 0.7344, 0.524, 0.996], ["O", 0.1737, 0.7871, 0.9058], ["Lu", 0.1719, 0.5829, 0.7248], ["O", 0.3684, 0.3025, 0.7028], ["O", 0.264, 0.8037, 0.5025], ["O", 0.7619, 0.7241, 0.6282], ["O", 0.7566, 0.0813, 0.6827], ["Lu", 0.0405, 0.0933, 0.7885], ["Lu", 0.636, 0.9636, 0.5483], ["O", 0.4207, 0.7701, 0.6455], ["O", 0.6238, 0.6354, 0.9844], ["O", 0.4842, 0.1027, 0.6952], ["O", 0.8969, 0.3278, 0.69], ["O", 0.322, 0.3617, 0.6096], ["O", 0.741, 0.8045, 0.5161], ["Lu", 0.339, 0.8613, 0.9098], ["O", 0.0874, 0.0365, 0.7225], ["Lu", 0.2695, 0.6772, 0.6249], ["Nb", 0.3386, 0.6644, 0.8112], ["O", 0.9393, 0.5328, 0.8764], ["O", 0.0078, 0.0649, 0.8625], ["O", 0.2636, 0.0412, 0.8841], ["Lu", 0.6302, 0.1219, 0.841], ["Lu", 0.3402, 0.4582, 0.5534], ["O", 0.1851, 0.6793, 0.832], ["O", 0.3511, 0.9801, 0.965], ["O", 0.9683, 0.9137, 0.7854], ["O", 0.8242, 0.4193, 0.809], ["O", 0.1896, 0.1589, 0.6634], ["O", 0.2009, 0.8345, 0.5863], ["O", 0.5874, 0.8757, 0.6923], ["O", 0.968, 0.9511, 0.6446], ["O", 0.5311, 0.2424, 0.8763], ["O", 0.9202, 0.883, 0.9003], ["O", 0.6471, 0.1897, 0.7766], ["Lu", 0.4245, 0.1262, 0.9199], ["O", 0.1749, 0.4524, 0.8581], ["Lu", 0.745, 0.9112, 0.6458], ["O", 0.9002, 0.1701, 0.7548], ["O", 0.752, 0.5071, 0.9384], ["O", 0.5218, 0.998, 0.7931], ["Lu", 0.5836, 0.8457, 0.8309], ["O", 0.7554, 0.3045, 0.5137], ["Lu", 0.9657, 0.9463, 0.5731], ["O", 0.9528, 0.5906, 0.5159], ["Nb", 0.4395, 0.3821, 0.8765], ["O", 0.5184, 0.6966, 0.7838], ["O", 0.792, 0.98, 0.5809], ["O", 0.05, 0.3175, 0.6134], ["Lu", 0.6317, 0.0166, 0.7371], ["O", 0.625, 0.4524, 0.8642], ["O", 0.5816, 0.841, 0.5966], ["O", 0.4532, 0.9805, 0.5142], ["O", 0.4344, 0.5772, 0.5997], ["O", 0.7851, 0.0494, 0.9478], ["Lu", 0.6941, 0.3937, 0.5691], ["O", 0.6472, 0.5825, 0.5736], ["O", 0.5987, 0.0686, 0.614], ["Lu", 0.8032, 0.3877, 0.8784], ["Lu", 0.2648, 0.9678, 0.5417], ["Lu", 0.7757, 0.3165, 0.7506], ["O", 0.8512, 0.8244, 0.7052], ["O", 0.5399, 0.1791, 0.9693], ["Lu", 0.1445, 0.8607, 0.7413], ["O", 0.0902, 0.4463, 0.7688], ["O", 0.6054, 0.4338, 0.7609], ["Lu", 0.1663, 0.9612, 0.6416], ["Lu", 0.9609, 0.7321, 0.6583], ["O", 0.936, 0.7341, 0.8343], ["Lu", 0.6471, 0.5598, 0.8051], ["Lu", 0.9459, 0.127, 0.6894], ["Nb", 0.5722, 0.6753, 0.6172], ["O", 0.3158, 0.1376, 0.7652], ["O", 0.3532, 0.3399, 0.9924], ["Lu", 0.2084, 0.2183, 0.5968], ["O", 0.1647, 0.0853, 0.4843], ["Nb", 0.3156, 0.1338, 0.7052], ["O", 0.0217, 0.5441, 0.6647], ["Lu", 0.1099, 0.7127, 0.5372], ["Lu", 0.4658, 0.721, 0.7132], ["Lu", 0.3469, 0.0123, 0.8207], ["Nb", 0.2108, 0.385, 0.8074], ["Lu", 0.5746, 0.5935, 0.9136], ["O", 0.637, 0.0997, 0.4862], ["O", 0.4962, 0.4416, 0.5136], ["O", 0.4631, 0.7448, 0.9433], ["O", 0.2554, 0.2858, 0.525], ["Nb", 0.8522, 0.0344, 0.8911], ["O", 0.3157, 0.2797, 0.8984], ["O", 0.4977, 0.9972, 0.8777], ["O", 0.9839, 0.6737, 0.9482], ["O", 0.6475, 0.6094, 0.4783], ["Nb", 0.6567, 0.2087, 0.6445], ["O", 0.2087, 0.5836, 0.567], ["Lu", 0.4603, 0.9579, 0.6433], ["O", 0.386, 0.8184, 0.8411], ["O", 0.1528, 0.1235, 0.9738], ["O", 0.2988, 0.5235, 0.7762], ["O", 0.1125, 0.0608, 0.5772], ["O", 0.7929, 0.194, 0.8711], ["O", 0.1375, 0.6327, 0.4692], ["O", 0.0281, 0.6993, 0.7483], ["O", 0.8513, 0.8452, 0.9867], ["O", 0.4636, 0.4514, 0.9291], ["O", 0.7338, 0.9688, 0.8576], ["O", 0.673, 0.7014, 0.8679], ["Nb", 0.9438, 0.4113, 0.6395], ["O", 0.3301, 0.0423, 0.602], ["O", 0.788, 0.266, 0.6158], ["Lu", 0.8521, 0.703, 0.8947], ["O", 0.2968, 0.7394, 0.7514], ["Lu", 0.4361, 0.433, 0.6563], ["O", 0.972, 0.7539, 0.5862], ["O", 0.4207, 0.5635, 0.8536], ["O", 0.2175, 0.5288, 0.953], ["O", 0.8491, 0.487, 0.5967], ["O", 0.1438, 0.7729, 0.6725], ["Lu", 0.1225, 0.6023, 0.9035], ["Lu", 0.8188, 0.6626, 0.5625], ["Lu", 0.9591, 0.5578, 0.8052], ["O", 0.3789, 0.3401, 0.8129], ["O", 0.3175, 0.5693, 0.6816], ["O", 0.0246, 0.8982, 0.5076], ["O", 0.7187, 0.8737, 0.7774], ["O", 0.5683, 0.5989, 0.6716], ["O", 0.3049, 0.9622, 0.6919], ["O", 0.5651, 0.3267, 0.6133], ["Lu", 0.0703, 0.8635, 0.8527], ["O", 0.6325, 0.2902, 0.6967], ["O", 0.1432, 0.2336, 0.8216], ["Nb", 0.8614, 0.7957, 0.7657], ["Lu", 0.1439, 0.1873, 0.8922], ["Lu", 0.4945, 0.2939, 0.7559], ["O", 0.0021, 0.2602, 0.9361], ["O", 0.8025, 0.6378, 0.7749], ["O", 0.1837, 0.9443, 0.8027]]}, "definitions": "The barrier for holes is the channel's valence edge less the insulator's, and that for electrons is the insulator's conduction edge less the channel's. By our own rule, the glass's valence edge passes over one filled level for every 20 anions, which in oxides usually puts it 0.2 to 0.7 eV under the highest, and with nitrogen can put it further. Its conduction edge passes over up to as many empty levels that are spread over fewer than ten atoms.", "run_times": ["r²SCAN and HSE06 on the channel's crystal in our DFT code (8 atoms): 44 s on 16 vCPUs (Intel Xeon).", "melt, quench and vibrations of the glass with PET-MAD, 6 runs (97 atoms): 1,329 to 2,010 s each on 4 vCPUs (AMD EPYC).", "r²SCAN relaxation of the glass in our DFT code, 6 runs (97 atoms): 273 to 739 s each on 16 vCPUs (AMD EPYC, Intel Xeon).", "levels of the glass in our DFT code, once with HSE06 and twice with dielectric-dependent PBE0, 6 runs (97 atoms): 426 to 584 s each on 16 vCPUs (AMD EPYC).", "melt and quench of the insulator on the channel with PET-MAD, 10 runs (223 atoms): 805 to 1,343 s each on 16 vCPUs (AMD EPYC).", "r²SCAN relaxation of the stack in our DFT code, 10 runs (223 atoms): 290 to 1,393 s each on 16 vCPUs (AMD EPYC, Intel Xeon)."]}